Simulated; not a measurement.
{"formula": "As2S1.125Se1.875", "space_group": "P2_1/c", "property": "random alloy", "of": {"alloy": "As2(S1-xSex)3", "x": 0.625}, "method": {"name": "r²SCAN+rVV10 on a special quasirandom cell of 80 atoms, at 0 K and without the entropy of mixing; the gap is HSE06's without spin–orbit coupling, self-consistent on one k-point, plus what a dense mesh adds in the end members, and with degenerate band edges averaged", "program": "The DFT code, and icet 4.0 for the arrangement", "known_error": "In our tests on 150 semiconductors to which it gave 1 to 4 eV, HSE06 missed the measured gap by 0.3 eV on average, and was up to about 1 eV too narrow in ionic ones; in 15 alloys, mostly of tetrahedral semiconductors, its bowing was 0.2 eV off on average."}, "notes": ["A point with no name holds a band edge of an end member, and in the alloy may lie on a valley's slope.", "The distances are means over each shared site's 2 nearest atoms.", "S is spread evenly over 3 kinds of site, though real atoms may prefer one.", "The formation energy is relative to grey As, trigonal Se and orthorhombic S₈.", "Coordinates of k are in the reciprocal axes of the conventional cell."], "structure": {"cell": {"a": 4.31, "b": 9.892, "c": 12.573, "beta": 109.54}, "sites": [["As", "4e", 0.1161, 0.304, 0.2347], ["As", "4e", 0.3866, 0.1775, 0.011], [{"S": 0.375, "Se": 0.625}, "4e", 0.0581, 0.7033, 0.1225], [{"S": 0.375, "Se": 0.625}, "4e", 0.1779, 0.0959, 0.152], [{"S": 0.375, "Se": 0.625}, "4e", 0.3762, 0.6207, 0.9023]], "relaxed_in": "r²SCAN+rVV10", "starting_structure": "one between the relaxed As2S3 and As2Se3, both begun in the structure of As2S3, which is a measured one from the Crystallography Open Database"}, "values": {"band_gap_eV": 2.2, "band_gap_with_spin_orbit_eV": 2.19, "gap_type": "indirect", "valence_top_at": "zone-boundary point k = (0.5, 0, 0)", "conduction_bottom_at": "near k = (0.07, 0.29, −0.31)", "least_direct_gap_eV": 2.53, "gaps_to_the_conduction_edge_at_other_points_eV": {"Γ": 2.24, "near k = (0.23, 0.31, −0.28)": 2.26}, "bowing_at_this_x_eV": 0.35, "end_members_gaps_in_this_structure_eV": {"As2S3": 2.72, "As2Se3": 2.01}, "mixing_energy_meV_per_atom": 2.9, "interaction_parameter_eV_per_shared_site": 0.021, "formation_energy_eV_per_atom": -0.147, "density_g_per_cm3": 4.39, "volume_Å3_per_atom": 25.26, "volume_above_vegards_law_percent": 0.3, "mean_nearest_neighbour_distances_Å": {"As–S": 2.28, "As–Se": 2.42}}, "ground_state": {"method": "r²SCAN+rVV10", "program": "dft", "energy_above_hull_meV_per_atom": 8}, "notes_on_the_results": {"notes": ["Among measured and predicted phases the hull is of As2SeS2 (P2_1/c) and As2Se3 (P2_1/c), and lies 5 meV per atom below the end members in this structure, from which the mixing energy is taken.", "The structure is the supercell's average, in As2S3's symmetry, and the atoms lie up to 0.16 Å from its sites. A learned potential took the relaxation's first steps, and DFT finished it."]}, "run_times": {"this_property": ["r²SCAN+rVV10 single point, 2 runs (20 atoms, 20 k-points, spin-polarised): 8 to 9 s each on 16 vCPUs (AMD EPYC).", "r²SCAN+rVV10 relaxation, 4 runs (20 atoms): from 6 s (84 k-points, 2 steps) to 18 s (20 k-points, 10 steps) on 16 vCPUs (AMD EPYC), summing to 44 s.", "r²SCAN+rVV10 single point with band energies, 3 runs (20 atoms, 20 k-points): from 9 s (bands at 37 k-points) to 14 s (bands at 72 k-points) on 16 vCPUs (AMD EPYC), summing to 34 s.", "The learned potential PET-MAD, first guess at the structure, which DFT may not use (20 atoms): 16 s on 4 vCPUs (Intel Xeon).", "r²SCAN+rVV10 single point, 2 runs (20 atoms, spin-polarised): 15 s (20 k-points) and 20 s (16 k-points) on 16 vCPUs (Intel Xeon).", "r²SCAN+rVV10 single point, 2 runs (20 atoms, 32 k-points): 19 to 26 s each on 4 vCPUs (Intel Xeon).", "r²SCAN+rVV10 relaxation, 5 runs: from 10 s (20 atoms, 12 k-points, 6 steps) to 2.9 min (80 atoms, 2×2×2 k-mesh, 9 steps) on 16 vCPUs (Intel Xeon), summing to 4.2 min.", "r²SCAN+rVV10 single point with band energies, 4 runs: from 12 s (20 atoms, 20 k-points, bands at 30 k-points) to 77 s (80 atoms, 1 k-point, bands at 7 k-points) on 16 vCPUs (Intel Xeon), summing to 2.4 min.", "r²SCAN+rVV10 single point with band energies, 2 runs (20 atoms, 4 k-points, bands at 5 k-points): 11 to 27 s each on 4 vCPUs (Intel Xeon).", "The learned potential PET-MAD, relaxations of the shaken end members, with the choice of their supercell (80 atoms): 78 s on 4 vCPUs (Intel Xeon).", "HSE06 single point with band energies, 3 runs (20 atoms, bands at 5 k-points): from 27 s (24 k-points) to 72 s (4 k-points) on 16 vCPUs (Intel Xeon), summing to 2.4 min.", "HSE06 single point with band energies (20 atoms, 45 k-points, bands at 5 k-points): 42 s on 32 vCPUs (Intel Xeon).", "icet and the learned potential PET-MAD, search for a special quasirandom structure, and its relaxation to start DFT from (80 atoms): 49 s on 4 vCPUs (AMD EPYC).", "r²SCAN+rVV10+SOC single point with band energies, 2 runs (20 atoms, 4 k-points, bands at 5 k-points): 8 to 15 s each on 16 vCPUs.", "HSE06 single point with unfolded bands (80 atoms, 1 k-point, bands at 5 k-points): 25 min on 32 vCPUs (Intel Xeon).", "Together these used 17 vCPU-hours.", "Its runs, timed or not, include those on its pure end members."]}}